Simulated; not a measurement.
{"formula": "NiPd6Pt", "space_group": "P4/mmm", "property": "plasma frequency and Fermi velocity", "method": {"name": "r²SCAN", "program": "The DFT code and BoltzTraP2 26.3.1", "known_error": "In our tests on 28 metals, its plasma frequencies missed the measured ones by 13% in the median and were mostly too high, most of all in the magnets Fe and FeSn, at 1.7 and 2.6 times the measured."}, "notes": ["BoltzTraP2 interpolated the bands from 7500 irreducible k-points. The sums over the Fermi surface are at 300 K, without spin–orbit coupling. The plasma frequency is Drude's, unscreened. All electrons are taken to have one mean free path λ, which isn't calculated. Correlations that make electrons heavier are left out.", "These are the figures of the magnetic order that is given, and can change much with that order.", "The remaining notes are on the crystal's structure and ground state.", "r²SCAN can give a metal moments that are too large, or that the real one lacks, and can choose the wrong order."], "structure": {"cell": {"a": 3.874, "c": 7.746}, "sites": [["Ni", "1a", 0, 0, 0], ["Pd", "1c", 0.5, 0.5, 0], ["Pd", "1d", 0.5, 0.5, 0.5], ["Pd", "4i", 0, 0.5, 0.2416], ["Pt", "1b", 0, 0, 0.5]], "relaxed_in": "r²SCAN", "starting_structure": "a calculated one from the Alexandria database"}, "values": {"plasma_frequency_eV": 5.44, "rms_fermi_velocity_1e5_m_per_s": 3.61, "resistivity_times_mean_free_path_1e-16_ohm_m2": 7.92, "lowest_plasma_frequency_eV": 4.93, "highest_plasma_frequency_eV": 5.67, "resistivity_times_mean_free_path_along_best_axis_1e-16_ohm_m2": 7.34, "resistivity_times_mean_free_path_along_worst_axis_1e-16_ohm_m2": 9.4, "spin_polarisation_of_current_percent": 3}, "ground_state": {"method": "r²SCAN", "program": "dft", "energy_above_hull_meV_per_atom": 37, "magnetic_order": "ferromagnetic"}, "notes_on_the_results": {"notes": ["The plasma frequency is 5.67 eV in the ab plane and 4.93 along c, with a root mean square of 5.44.", "The resistivity times λ is 7.34 × 10⁻¹⁶ Ω m² in the ab plane and 9.40 along c, with a harmonic mean of 7.92.", "The mean plasma frequency is 3.90 eV for the majority spin and 3.79 eV for the minority spin, which add in squares. In these sums the two spins have 0.16 and 1.10 states per eV and atom, with root-mean-square velocities of 7.22 and 2.70 × 10⁵ m/s. With one relaxation time, the current's spin polarisation is 3%, in favour of the majority spin."]}, "run_times": {"this_property": ["r²SCAN single point with band energies, 33 runs (8 atoms, 800 k-points, spin-polarised): from 11 s (bands at 364 k-points) to 48 s (bands at 468 k-points) on 16 vCPUs, summing to 15 min.", "BoltzTraP2, band interpolation and Boltzmann transport, 5 runs (8 atoms, 25 bands): from 22 s (72 irreducible k-points) to 1.7 min (2,754 irreducible k-points) on 4 vCPUs (AMD EPYC), summing to 3.7 min.", "BoltzTraP2, band interpolation and Boltzmann transport (8 atoms, 25 bands, 7,500 irreducible k-points): 5.4 min on 32 vCPUs (AMD EPYC).", "Together these used 7.1 vCPU-hours."]}}